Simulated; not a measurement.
{"formula": "Ba6PtAu5", "space_group": "Cmmm", "property": "relaxed structure and formation energy", "method": {"name": "r²SCAN", "program": "our DFT code", "known_error": "On alloys and other crystals with few anions or none in our tests, it missed measured formation enthalpies by 0.05 eV per atom and volumes by 1.5% on average. Its competing phases and elements may have used any of our builds. Put on one zero, their energies agreed within 0.13 meV per atom in nine of ten, but about one magnetic run in fifty ended in another state."}, "notes": ["A learned potential took the relaxation's first steps, and DFT finished it. No distortion of lower symmetry was looked for, except any that an order of spins or orbitals brings, so the crystal may be unstable against one.", "The values with spin–orbit coupling rest on a further run, with no atom moved. All the others leave it out. In our tests on six compounds, our DFT code and VASP differed by 0.01 eV per atom on average in the coupling's effect on the formation energy.", "The hull is built from a list of measured and predicted phases of these elements, in the same method. Most of those were relaxed by a learned potential and then loosely by DFT, which in a few left the potential's cell as it was.", "In our tests the cohesive energies of 22 transition metals missed by 0.4 eV per atom on average, and a compound carries its elements' errors in proportion.", "The states at the Fermi level are averaged over about 0.1 eV.", "A label such as Ba1 counts that element's sites, in the structure's order.", "The formation energy is relative to bcc Ba, fcc Pt and fcc Au.", "Our list of phases has no other structure of this formula, so none was compared."], "values": {"formation_energy_eV_per_atom": -0.774, "energy_above_hull_meV_per_atom": 32, "cohesive_energy_eV_per_atom": 3.69, "band_gap_eV": 0.0, "states_at_fermi_level_per_eV_per_atom": 0.75, "unenhanced_sommerfeld_coefficient_mJ_per_K2_per_mol_of_atoms": 1.77, "density_g_per_cm3": 8.95, "volume_Å3_per_atom": 30.97, "magnetic_order": "none", "formation_energy_with_spin_orbit_eV_per_atom": -0.753, "band_gap_with_spin_orbit_eV": 0.0, "states_at_fermi_level_with_spin_orbit_per_eV_per_atom": 0.73, "dimensions_of_bonding": 3, "is_polar": false, "nearest_neighbours_Å": {"Ba–Pt": 3.36, "Ba–Au": 3.38}, "neighbours": {"Ba1": "2 Pt at 3.38 Å, 6 Au (2 at 3.45 and 4 at 3.47 Å) and 5 Ba (1 at 3.81 and 4 at 3.91 Å)", "Ba2": "1 Pt at 3.36 Å, 7 Au at 3.38 to 3.50 Å and 6 Ba (3 at 3.91, 1 at 4.00 and 2 at 4.06 Å)", "Pt": "8 Ba (4 at 3.36 and 4 at 3.38 Å) [cube]", "Au1": "8 Ba (4 at 3.38 and 4 at 3.47 Å)", "Au2": "8 Ba (2 at 3.41, 4 at 3.42 and 2 at 3.45 Å)", "Au3": "8 Ba (4 at 3.44, 2 at 3.47 and 2 at 3.50 Å)"}, "shortest_distances_of_other_pairs_Å": {"Au–Au": 3.85, "Pt–Au": 3.96}, "lowest_mixture_of_other_formulas": [{"formula": "BaAu", "space_group": "Pnma", "share_of_atoms": 0.833, "formation_energy_eV_per_atom": -0.789, "structure_is_from": "the Materials Project"}, {"formula": "BaPt", "space_group": "P6_3/mmc", "share_of_atoms": 0.167, "formation_energy_eV_per_atom": -0.893, "structure_is_from": "the Materials Project"}], "energy_above_that_mixture_meV_per_atom": 32}, "structure": {"cell": {"a": 5.594, "b": 16.784, "c": 7.916}, "sites": [["Ba", "4k", 0, 0, 0.2406], ["Ba", "8n", 0, 0.3376, 0.2471], ["Pt", "2b", 0.5, 0, 0], ["Au", "2c", 0.5, 0, 0.5], ["Au", "4i", 0, 0.1714, 0], ["Au", "4j", 0, 0.1665, 0.5]], "relaxed_in": "r²SCAN", "before_relaxation": {"source": "a calculated one from the Alexandria database", "space_group": "Cmmm", "cell": {"a": 5.658, "b": 16.921, "c": 8.064}, "sites": [["Ba", "4k", 0, 0, 0.2409], ["Ba", "8n", 0, 0.3374, 0.2466], ["Pt", "2b", 0.5, 0, 0], ["Au", "2c", 0.5, 0, 0.5], ["Au", "4i", 0, 0.1709, 0], ["Au", "4j", 0, 0.1665, 0.5]]}}, "notes_on_the_results": {"notes": ["No lower state came from starting with parallel or opposed spins."]}, "run_times": {"relaxation_and_ground_state": ["The learned potential PET-MAD, first guess at the structure, which DFT may not use (12 atoms): 17 s on 4 vCPUs (AMD EPYC).", "Our DFT code, r²SCAN single point, 2 runs (12 atoms): 17 s (120 k-points, light settings) and 20 s (24 k-points, spin-polarised) on 4 vCPUs (Intel Xeon).", "Our DFT code, r²SCAN single point, 9 runs (12 atoms): from 8 s to 14 s (both of those: 120 k-points, spin-polarised, light settings) on 16 vCPUs (AMD EPYC), summing to 94 s.", "Our DFT code, r²SCAN relaxation, 2 runs (12 atoms, 4 steps): 11 s (120 k-points) and 16 s (300 k-points) on 16 vCPUs (AMD EPYC).", "Our DFT code, r²SCAN single point with band energies (12 atoms, 144 k-points, bands at 118 k-points): 24 s on 16 vCPUs (AMD EPYC).", "Our DFT code, r²SCAN single point with density of states (12 atoms, 48 k-points, 384-point k-mesh for the density of states): 12 s on 16 vCPUs (Intel Xeon).", "Our DFT code, r²SCAN+SOC single point with density of states (12 atoms, 48 k-points, 384-point k-mesh for the density of states): 36 s on 16 vCPUs (AMD EPYC).", "Together these used 55 vCPU-minutes."]}}